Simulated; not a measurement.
{"formula": "Cu2ZnSiS4", "space_group": "Pmn2_1", "property": "point defect", "of": {"defect": "Mn on Zn's site"}, "method": {"name": "r²SCAN supercell at one k-point, searched from several starting structures in PBEsol, corrected for its size, and set against HSE06's band edges", "program": "VASP 6.6.1, with our DFT code for the band edges and the permittivity, and pydefect 0.10.1 for the correction", "known_error": "Twenty-nine levels of Ti to Cu, nearly all in tetrahedral semiconductors, were 0.2 eV from measured ones on average, but both in gaps of over 3.5 eV were 0.8 too high; formation energies were 0.5 eV off for Schottky and Frenkel pairs, nearly all in halides, and a like calculation of neutral oxygen vacancies was 0.8 eV off."}, "notes": ["Charges from +3 to −1 were calculated, in a supercell of 64 atoms whose images lie 11.5 Å apart. There, at one mean-value k-point, away from Γ, VASP relaxed 23 defect structures with PBEsol, and then, with r²SCAN, the best at each charge that the defect held. A relaxation stops, often at its first step in the second functional, once it is predicted to gain under 4 meV more in the first or 8 meV in the second, and that gain is counted. One that runs out of steps may have up to 50 meV left. The size correction (after Kumagai and Oba) uses a static permittivity of 8.2 to 9.2 by axis.", "Where Mn has a partly filled d or f shell, its levels are less sure, since r²SCAN misplaces such a shell.", "The remaining notes are on the crystal's structure and ground state.", "r²SCAN puts Cu's and Ag's filled d levels too high, so such a compound's gap is typically 0.6 to 1.1 eV too narrow, and can close."], "caution": "Some of these results are doubtful; see the notes after them.", "values": {"host_band_gap_eV": 2.67, "stable_charges": [0], "transition_levels": [], "formation_energy_with_fermi_level_at_valence_band_top_eV": {"0": -0.01, "-1": 2.69}, "formation_energy_with_fermi_level_in_mid_gap_eV": -0.01, "growth_for_these_energies": {"favours_the_defect": "most", "chemical_potentials_from_elements_at_0_K_eV": {"Mn": -1.76, "Zn": -1.48}, "in_equilibrium_with": ["solid Cu₂MnSiS₄ from the Materials Project"]}, "unpaired_electrons": {"0": 5}}, "structure": {"cell": {"a": 7.311, "b": 6.41, "c": 6.116}, "sites": [["Cu", "4b", 0.248, 0.1717, 0], ["Zn", "2a", 0, 0.3483, 0.4908], ["Si", "2a", 0, 0.6702, 0.9897], ["S", "2a", 0, 0.3553, 0.8738], ["S", "2a", 0, 0.6804, 0.3405], ["S", "4b", 0.2371, 0.8341, 0.8712]], "relaxed_in": "r²SCAN", "starting_structure": "a measured one from the Crystallography Open Database"}, "ground_state": {"method": "r²SCAN", "program": "our DFT code", "energy_above_hull_meV_per_atom": 0, "magnetic_order": "none"}, "notes_on_the_results": {"notes": ["Aligned by the mean electrostatic potential, HSE06's valence-band top lies 0.72 eV below r²SCAN's, and its conduction-band bottom 0.14 eV above r²SCAN's, whose gap is 1.80 eV with the supercell's settings. Unless it is said below, a deep level stays put while those edges move, so its depth changes by that edge's shift.", "The defect is neutral at every Fermi level, with no level in the gap. No negative state was found to be stable in the gap (though the crossing (0/−1) lies only 0.04 eV inside the conduction band).", "At a charge of 0, with five unpaired electrons and 95% of the atoms' spin on one Mn, it has 4 S at 2.40 to 2.43 Å, where Zn had 4 S at 2.32 to 2.37 Å.", "These numbers aren't settled, and are only for information. With the Fermi level at the valence-band top, the formation energy came out at 3.38 eV at a charge of +3.", "Elemental Mn is taken as antiferromagnetic, body-centred cubic δ-Mn. That came out below α-Mn, the real form at room temperature, in the collinear magnetic orders that we calculated. When neutral it costs about nothing, so it mixes freely with the host.", "Only the nearest neighbours are listed, so longer bonds may be left out. HSE06 often makes so wide a gap too narrow, by a few tenths of an eV or, in the widest, by over 2 eV, so levels may lie further from one edge or both than is given, and one just inside the true gap may be missed. The edges' error also passes into the formation energies of charged states, and of those with a shallow or localised carrier.", "Another form of this crystal is 2 meV per atom lower, so this one may be unstable to a distortion that this supercell can't hold."]}, "run_times": {"this_property": ["Our DFT code, r²SCAN single point (16 atoms, 36 k-points): 14 s on 4 vCPUs (AMD EPYC).", "Our DFT code, HSE06 single point with band energies (16 atoms, 36 k-points, bands at 1 k-point): 91 s on 16 vCPUs (AMD EPYC).", "Our DFT code, r²SCAN single point with band energies (16 atoms, 64 k-points, bands at 4 k-points): 20 s on 4 vCPUs (AMD EPYC).", "Our DFT code, r²SCAN DFPT Γ-point phonons, permittivity and Born charges with their ground state (16 atoms, 54 k-points, 54-point k-mesh for the density and further k-points of its own for the field's response): 68 s on 16 vCPUs (AMD EPYC).", "pydefect, finite-size charge corrections, 23 runs: 2 to 3 s each on 4 vCPUs, summing to 52 s.", "Its runs, timed or not, include those on the perfect crystal, and any on an element, but not those behind its hull of competing phases."]}}